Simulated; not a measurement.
{"formula": "Sc2TeO6", "space_group": "P4_2/mnm", "property": "point defect", "of": {"defect": "interstitial O"}, "method": {"name": "r²SCAN supercell at one k-point, searched from several starting structures in PBEsol, corrected for its size, and set against HSE06's band edges", "program": "VASP 6.6.1, with our DFT code for the band edges and the permittivity, and pydefect 0.10.1 for the correction"}, "notes": ["Charges from 0 to −2 were calculated, in a supercell of 72 atoms whose images lie 9.5 Å apart. There, at one mean-value k-point, away from Γ, VASP relaxed nine defect structures with PBEsol, and then, with r²SCAN, the best at each charge that the defect held. A relaxation stops, often at its first step in the second functional, once it is predicted to gain under 4 meV more in the first or 8 meV in the second, and that gain is counted. One that runs out of steps may have up to 50 meV left. The size correction (after Kumagai and Oba) uses a static permittivity of 14.7 to 15.6 by axis.", "The remaining notes are on the crystal's structure and ground state.", "The gap in r²SCAN is typically 20 to 30% too narrow, by our tests."], "values": {"host_band_gap_eV": 4.35, "stable_charges": [0, -2], "further_charges_may_be_stable": true, "transition_levels": [{"charges": "0/-2", "above_valence_band_eV": 2.48, "below_conduction_band_eV": 1.86}], "formation_energy_with_fermi_level_at_valence_band_top_eV": {"0": 2.92, "-1": 5.67, "-2": 7.88}, "formation_energy_with_fermi_level_in_mid_gap_eV": 2.92, "growth_for_these_energies": {"favours_the_defect": "most", "chemical_potentials_from_elements_at_0_K_eV": {"O": -1.1}, "in_equilibrium_with": ["O₂ gas at 1000 K and 1 bar"]}, "opposite_growth": {"chemical_potentials_from_elements_at_0_K_eV": {"O": -1.36}, "in_equilibrium_with": ["solid Sc₆TeO₁₂ (structure by analogy)", "solid Sc₂Te₅O₁₃ from the Materials Project"], "adds_to_formation_energy_eV": 0.26}}, "structure": {"cell": {"a": 4.739, "c": 9.46}, "sites": [["Sc", "4e", 0, 0, 0.3351], ["Te", "2a", 0, 0, 0], ["O", "4f", 0.2889, 0.2889, 0], ["O", "8j", 0.3117, 0.3117, 0.3463]], "relaxed_in": "r²SCAN", "starting_structure": "a calculated one from the Alexandria database"}, "ground_state": {"method": "r²SCAN", "program": "our DFT code", "energy_above_hull_meV_per_atom": 11, "magnetic_order": "none"}, "notes_on_the_results": {"notes": ["Aligned by the mean electrostatic potential, HSE06's valence-band top lies 0.79 eV below r²SCAN's, and its conduction-band bottom 0.48 eV above r²SCAN's, whose gap is 3.08 eV with the supercell's settings. These values leave out spin–orbit coupling, which hardly changes the ground state's gap. Unless it is said below, a deep level stays put while those edges move, so its depth changes by that edge's shift.", "The level (0/−2) takes more than one electron at once (negative U), and there the charge −1 lies 0.27 eV higher.", "At a charge of −2, it has 4 Sc at 2.18 to 2.21 Å and 4 O at 2.45 Å. At a charge of 0, it has 1 O at 1.48 Å.", "From its element at 0 K, whatever else that would form, it costs 1.10 eV less.", "At a charge of −2 the defect can capture a hole from the valence-band top, which frees 2.22 eV. Its luminescence isn't settled, since with the atoms held the charge of −1 didn't stay on the defect, so these numbers are only for information. The atoms then move, by 4.4 amu^½ Å in mass-weighted distance, and give 1.43 eV to phonons, so the emission peaks at 0.78 eV. Of that relaxation, 0.28 eV is the correction for the cell's size, mostly for the ions' polarisation beyond it. The motion and its forces are only those within the cell. By the forces that set off that motion, the phonons' mean energy is 18 meV, and so the Huang–Rhys factor is 80. That makes the band 0.38 eV wide at half its height in the cold, and 0.65 eV at 300 K. The two states' parabolas cross 0.11 eV up, which is the classical barrier to capture without light. Any error in HSE06's gap passes into these energies. This capture is at the level (−1/−2), 2.22 eV above the valence-band top and 2.13 eV below the conduction-band bottom. That isn't among the levels above, since the state at a charge of −1 misses being stable by 0.27 eV where it comes nearest. In that state, with one unpaired electron and 86% of the atoms' spin on two O, it has 2 O at 2.02 to 2.38 Å and 3 Sc at 2.07 to 2.35 Å.", "No run was made at a positive charge, since the search stops where PBEsol shows no level of the defect's own for more holes, so such a state isn't ruled out.", "O₂ is taken as no richer than at 1000 K and 1 bar, and all else is at 0 K. With the Fermi level less than 0.40 eV below the conduction-band bottom its energy is below zero, so it would form until it had pushed the Fermi level back.", "Each charge's spin was chosen at a k-point that splits degenerate levels, and in PBEsol unless another came close there, so a higher one may be the true one. Only its likeliest places were calculated, so a lower one may have been missed. Only the nearest neighbours are listed, so longer bonds may be left out. HSE06 often makes so wide a gap too narrow, by a few tenths of an eV or, in the widest, by over 2 eV, so levels may lie further from one edge or both than is given, and one just inside the true gap may be missed. The edges' error also passes into the formation energies of charged states, and of those with a shallow or localised carrier.", "The remaining notes are on the crystal's structure and ground state.", "The crystal lies 11 meV per atom above another structure of this formula, one from the Materials Project in space group P321."], "on_the_method": {"known_error": "This sort of defect wasn't checked systematically, but donors' levels deeper than 0.1 eV were 0.4 eV from measured ones on average, and anion vacancies' 0.6 eV; formation energies were 0.5 eV off for Schottky and Frenkel pairs, nearly all in halides, and a like calculation of neutral oxygen vacancies was 0.8 eV off."}}, "run_times": {"this_property": ["Our DFT code, r²SCAN single point (18 atoms, 75 k-points): 12 s on 4 vCPUs (Intel Xeon).", "Our DFT code, HSE06 single point with band energies (18 atoms, 32 k-points, bands at 1 k-point): 21 s on 16 vCPUs (AMD EPYC).", "Our DFT code, r²SCAN single point with band energies (18 atoms, 108 k-points, bands at 4 k-points): 21 s on 4 vCPUs (Intel Xeon).", "Our DFT code, r²SCAN DFPT Γ-point phonons, permittivity and Born charges with their ground state (18 atoms, 75 k-points, further k-points of its own for the field's response): 21 s on 16 vCPUs (AMD EPYC).", "pydefect, finite-size charge corrections, 8 runs: 2 to 3 s each on 4 vCPUs (AMD EPYC), summing to 17 s.", "Its runs, timed or not, include those on the perfect crystal, and any on an element, but not those behind its hull of competing phases."]}}